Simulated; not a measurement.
{"formula": "Sr3In2P4", "space_group": "Pnnm", "property": "doping limits", "method": {"name": "r²SCAN+rVV10 supercells of the charged native defects, at one k-point, corrected for their size, and set against HSE06's band edges", "program": "VASP 6.6.1, with our DFT code for the band edges and the permittivity, and pydefect 0.10.1 for the correction", "known_error": "Where two crystals' limits differed by 0.75 eV or more, the one with the lower value had reached the higher measured carrier density in 26 of 26 p-type pairs, mostly against three oxides, and 36 of 47 n-type ones, and in wide gaps the limits can be too hopeful by 0.7 eV or more."}, "notes": ["The limits are from vacancies of Sr, In and P; interstitial Sr, In and P; the antisites P on Sr, P on In, Sr on P, In on Sr, Sr on In and In on P. Net charges are in brackets, with any spin. With its electrons paired, each is taken at its usual charges, or, if it has none, at growing charges of both signs, up to one that is too great for it, and beyond 4 only as far as its ions' full charges lead. Unpaired electrons are tried where one of those states has a level for them. A listed state needn't be the defect's stable one anywhere in the gap, and at a high charge may include carriers that the host traps beside it. The supercell has 72 atoms, and its images lie 11.0 Å apart. There, at one mean-value k-point, away from Γ, VASP relaxed 102 defect structures with PBEsol, and then, with r²SCAN+rVV10, each defect's best at each charge that it held. A relaxation stops, often at its first step in the second functional, once it is predicted to gain under 4 meV more in the first or 8 meV in the second, and that gain is counted. One that runs out of steps may have up to 50 meV left. The size correction (after Kumagai and Oba) uses a static permittivity of 14.8 to 17.5 by axis.", "A limit is the Fermi level at which the first of these native defects costs nothing, and says nothing of whether a dopant dissolves or is shallow."], "caution": "The crystal's structure or ground state is in some doubt; see the notes after the results.", "structure": {"cell": {"a": 6.849, "b": 16.289, "c": 4.297}, "sites": [["Sr", "2a", 0, 0, 0], ["Sr", "4g", 0.2883, 0.1985, 0], ["In", "4g", 0.1341, 0.4146, 0], ["P", "4g", 0.2388, 0.5676, 0], ["P", "4g", 0.2453, 0.8339, 0]], "relaxed_in": "r²SCAN+rVV10", "starting_structure": "a calculated one from the Materials Project"}, "values": {"host_band_gap_eV": 1.33, "p_type_limit_above_valence_band_eV": -0.23, "n_type_limit_below_conduction_band_eV": -0.5, "growth_for_these_limits": "the best for each doping"}, "ground_state": {"method": "r²SCAN+rVV10", "program": "our DFT code", "energy_above_hull_meV_per_atom": 0, "magnetic_order": "none"}, "notes_on_the_results": {"notes": ["Aligned by the mean electrostatic potential, HSE06's valence-band top lies 0.27 eV below r²SCAN+rVV10's, and its conduction-band bottom 0.09 eV above r²SCAN+rVV10's, whose gap is 0.97 eV with the supercell's settings. The chemical potentials are bounded by the crystal's competing phases, calculated in our DFT code with r²SCAN+rVV10 at 0 K. Any lower form of its own formula is ignored.", "p-type limit: −0.23 eV, counted from the valence-band top into the gap, and so inside the band. Only with the Fermi level there would interstitial In (3+) cost nothing. By HSE06's edges that is too near the edge to tell whether p-type doping is hindered. This is in the growth that favours p-type doping most, with chemical potentials, counted from the elements at 0 K, of −2.32 eV for Sr, −0.56 eV for In and −0.29 eV for P, in equilibrium with solid Sr₃P₄ from the Materials Project and solid SrP₃ from the Materials Project.", "In that growth, with the Fermi level at the valence-band top, the formation energies, in the order in which the donors would pin it, are 0.69 eV for interstitial In (3+), 0.54 eV for P on In (2+), 1.09 eV for interstitial P (3+), 0.92 eV for interstitial Sr (2+), 0.55 eV for In on Sr (+), 1.20 eV for the P vacancy (2+, spin 1/2), 1.27 eV for interstitial In (2+, spin 1/2), 2.01 eV for the P vacancy (3+), 1.58 eV for interstitial P (2+, spin 1/2), 1.03 eV for the P vacancy (+), 4.14 eV for Sr on P (4+, spin 1/2), 1.07 eV for interstitial P (+), 5.34 eV for Sr on P (5+), 3.45 eV for Sr on P (3+), 1.26 eV for P on In (+, spin 1/2), 1.68 eV for P on Sr (+), 3.58 eV for Sr on P (2+, spin 1/2), 1.86 eV for interstitial In (+), 2.14 eV for interstitial Sr (+, spin 1/2) and 3.95 eV for Sr on P (+). Where a defect costs more at a greater charge, by these energies it never takes that charge with the Fermi level in the gap. Interstitial In (3+) has 4 P at 2.54 to 2.71 Å.", "n-type limit: −0.50 eV, counted from the conduction-band bottom into the gap, and so inside the band. Only with the Fermi level there would the In vacancy (3−) cost nothing. This is in the growth that favours n-type doping most, with chemical potentials, counted from the elements at 0 K, of −1.79 eV for Sr, −0.18 eV for In and −0.87 eV for P, in equilibrium with solid SrIn₂P₂ from the Materials Project and solid Sr₃InP₃ from the Materials Project.", "In that growth, with the Fermi level at the conduction-band bottom, the formation energies, in the order in which the acceptors would pin it, are 1.51 eV for the In vacancy (3−), 1.23 eV for the Sr vacancy (2−), 1.49 eV for In on P (2−), 2.37 eV for the P vacancy (3−), 0.81 eV for Sr on In (−), 1.95 eV for the In vacancy (2−, spin 1/2), 5.44 eV for P on Sr (5−), 1.13 eV for the P vacancy (−), 5.00 eV for P on Sr (4−, spin 1/2), 1.26 eV for In on Sr (−), 1.27 eV for In on P (−, spin 1/2), 4.03 eV for P on Sr (3−), 4.91 eV for interstitial P (3−), 1.80 eV for interstitial P (−), 3.80 eV for interstitial P (2−, spin 1/2), 3.82 eV for P on Sr (2−, spin 1/2), 3.34 eV for P on Sr (−) and 4.48 eV for Sr on P (−). Where a defect costs more at a greater charge, by these energies it never takes that charge with the Fermi level in the gap. Around the In vacancy (3−), its 4 nearest P (at first 2.57 to 2.65 Å away) move about 0.25 Å outwards.", "P on Sr (3+) and P on Sr (2+) are left out, since each doesn't hold that charge here, and takes electrons from the valence band or from distant atoms. The P vacancy (2−), Sr on P (3−) and Sr on P (2−) are left out, since each doesn't hold that charge here, and gives electrons to the conduction band or to distant atoms. Whether a defect holds a charge was tested only in PBEsol or r²SCAN, so a state that is left out might be held with the Fermi level between r²SCAN's band edge and HSE06's. Both limits lie beyond r²SCAN's own band edges, so such a state could pin the Fermi level sooner. A hole or an electron in a wide orbital that is made of a band's own states is taken to move with that band's edge from r²SCAN to HSE06. The formation energies above include that change, which is 0.53 eV for the P vacancy (3+), 0.53 eV for Sr on P (5+), 0.09 eV for interstitial P (2−, spin 1/2) and 0.09 eV for P on Sr (4−, spin 1/2).", "The remaining notes are on the crystal's structure and ground state.", "Learned potentials relaxed some other structures of this formula and put them higher, and DFT didn't calculate them, so one may still be lower.", "At its size, the gap in r²SCAN+rVV10 is typically 20 to 40% too narrow, by our tests, and can be under half the real one."]}, "run_times": {"this_property": ["Our DFT code, r²SCAN single point, 2 runs (18 atoms): 14 s (24 k-points) and 25 s (84 k-points) on 4 vCPUs (AMD EPYC).", "Our DFT code, r²SCAN single point with band energies (18 atoms, 24 k-points, bands at 44 k-points): 10 s on 16 vCPUs (AMD EPYC).", "Our DFT code, r²SCAN single point with band energies (18 atoms, 24 k-points, bands at 4 k-points): 10 s on 4 vCPUs (AMD EPYC).", "Our DFT code, HSE06 single point (18 atoms, 30 k-points): 86 s on 32 vCPUs (AMD EPYC).", "Our DFT code, r²SCAN single point with band energies (18 atoms, 64 k-points, bands at 4 k-points): 21 s on 4 vCPUs (AMD EPYC).", "Our DFT code, r²SCAN DFPT Γ-point phonons, permittivity and Born charges with their ground state (18 atoms, 48 k-points, 234-point k-mesh for the density and further k-points of its own for the field's response): 3.0 min on 16 vCPUs (AMD EPYC).", "pydefect, finite-size charge corrections, 140 runs: 2 to 3 s each on 4 vCPUs, summing to 5.5 min.", "Its runs, timed or not, include those on the perfect crystal, and any on an element, but not those behind its hull of competing phases."]}}